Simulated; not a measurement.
{"formula": "TaMnB4", "space_group": "P6/mmm", "property": "electric field gradients and quadrupole couplings", "method": {"name": "r²SCAN", "program": "dft", "known_error": "In our tests on 74 crystals, none a known magnet or with a U, 83 quadrupole couplings lay typically 10% from the measured ones, but small ones can be far off, and in four salts with nearly degenerate d orbitals Fe's Mössbauer splittings were mostly 1.6 to 3 times too large."}, "notes": ["The gradients are for atoms at rest. Vzz is the tensor's principal value of largest size. A coupling is the size of eQVzz/h, for the isotope's tabulated quadrupole moment Q (Stone, IAEA, INDC(NDS)-0833, 2021).", "Spin–orbit coupling is left out, which can move the gradients at and beside Ta. In our tests it moved some heavy elements' by next to nothing, and Bi's in Bi₂Se₃ by over half.", "The gradients are those of the magnetic state, whose order, uneven filling of the orbitals or slight distortion can give a site a gradient or an asymmetry that the structure's symmetry forbids. Where it makes a site's atoms differ, the largest is given. An NQR line leaves out the hyperfine field of that order, which would split it.", "The remaining notes are on the crystal's structure and ground state.", "r²SCAN can give a metal moments that are too large, or that the real one lacks, and can choose the wrong order."], "caution": "Some of these results are doubtful; see the notes after them.", "values": {"sites": {"Ta": {"Vzz_1e21_V_per_m2": 10.9, "asymmetry": 0.0, "isotope": "181Ta", "quadrupole_coupling_size_MHz": 832, "highest_NQR_line_MHz": 178}, "Mn": {"Vzz_1e21_V_per_m2": 2.02, "asymmetry": 0.0, "isotope": "55Mn", "quadrupole_coupling_size_MHz": 16.1, "highest_NQR_line_MHz": 4.83}, "B": {"Vzz_1e21_V_per_m2": 0.64, "asymmetry": 0.0, "Vzz_axis": "along c", "isotope": "11B", "quadrupole_coupling_size_MHz": 0.631, "highest_NQR_line_MHz": 0.315}}}, "structure": {"cell": {"a": 3.032, "c": 6.452}, "sites": [["Ta", "1a", 0, 0, 0], ["Mn", "1b", 0, 0, 0.5], ["B", "4h", "1/3", "2/3", 0.261]], "relaxed_in": "r²SCAN", "starting_structure": "a calculated one from the Open Quantum Materials Database"}, "ground_state": {"method": "r²SCAN", "program": "dft", "energy_above_hull_meV_per_atom": 50, "magnetic_order": "ferromagnetic"}, "notes_on_the_results": {"notes": ["By Löwdin's projections, B's p orbital along the axis of Vzz holds 0.91 electrons, and the two across it 0.89 each on average. These counts move charge from anions to cations, so they compare only between sites with like neighbours, and to about 0.03 electron. In our tests an imbalance of under 0.2 electron followed the gradient poorly.", "At Ta and Mn, a coarser mesh of k-points may change the gradient by up to a quarter, or by 0.04 × 10²¹ V/m² where it is small."]}, "run_times": {"this_property": ["r²SCAN single point with electric field gradients (6 atoms, 9,477 k-points, spin-polarised): 25 s on 16 vCPUs (AMD EPYC).", "r²SCAN single point with electric field gradients (6 atoms, 4,410 k-points, spin-polarised): 46 s on 4 vCPUs (AMD EPYC).", "r²SCAN single point (6 atoms, 2,048 k-points, spin-polarised): 30 s on 4 vCPUs (AMD EPYC).", "Together these used 12 vCPU-minutes."]}}